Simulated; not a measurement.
{"material": "amorphous Ta₆₁Bi₃₉ oxide", "nominal_atomic_percent": {"Bi": 12.54, "O": 67.85, "Ta": 19.61}, "how_its_cells_were_made": "The learned potential PET-MAD-S 1.6 cooled 6 melts of about 100 atoms (starting temperature 4300 to 4400 K) at 96 to 98 K/ps, with its pressure corrected to DFT's, to 45% of their starting temperature, and then to 300 K in a few ps. VASP, in r²SCAN+rVV10 without spin, then relaxed each glass's atoms and volume at 0 K. Springs kept the hot anions from pairing. So fast a quench leaves more disorder than a real glass has, and the composition may really crystallise or unmix.", "cell": "Number 6 of 6. One cell's values scatter about the glass's.", "atoms_in_the_cell": {"Bi": 13, "O": 67, "Ta": 19}, "structure": {"method": "A learned potential's quench, last relaxed in r²SCAN+rVV10 by our DFT code.", "cubic_cell_side_angstrom": 11.416, "positions_angstrom": {"Bi": [[3.17, 0.66, 11.29], [2.93, 8.49, 10.39], [4.87, 0.54, 8.05], [5.31, 0.53, 4.2], [11.24, 2.09, 0.55], [8.84, 6.29, 6.1], [0.43, 4.13, 6.07], [9.85, 0.13, 4.92], [6.08, 5.73, 3.48], [3.52, 4.1, 0.97], [5.59, 5.29, 7.95], [6.49, 10.76, 11.34], [0.83, 4.79, 10.21]], "O": [[1.65, 6.86, 11.09], [2.62, 3.6, 6.52], [8.24, 9.0, 7.18], [0.81, 3.17, 8.52], [10.04, 6.15, 9.6], [4.44, 7.42, 3.27], [7.79, 6.54, 8.29], [0.12, 8.86, 1.26], [9.45, 4.6, 7.26], [9.38, 7.36, 3.3], [4.72, 3.29, 8.12], [3.1, 8.1, 5.49], [3.0, 1.33, 8.84], [7.75, 7.5, 10.79], [1.59, 5.86, 5.43], [1.77, 10.5, 10.66], [0.97, 8.84, 9.06], [6.49, 1.86, 5.93], [0.56, 0.43, 1.6], [3.9, 10.3, 3.68], [9.94, 8.85, 9.47], [4.47, 10.71, 1.03], [11.39, 1.74, 6.52], [5.44, 5.92, 9.99], [6.98, 7.74, 4.56], [2.88, 4.41, 9.75], [8.88, 9.77, 1.81], [0.99, 5.92, 8.38], [6.97, 9.72, 9.4], [1.76, 2.93, 0.35], [2.75, 8.59, 1.32], [5.73, 8.03, 6.87], [10.97, 10.27, 3.73], [5.82, 4.99, 1.29], [10.47, 3.64, 2.63], [7.1, 4.74, 5.76], [4.93, 2.7, 0.13], [7.06, 1.39, 10.99], [10.45, 5.42, 4.75], [3.65, 10.22, 7.79], [3.73, 2.87, 2.74], [6.26, 9.51, 2.51], [9.87, 3.25, 9.56], [8.92, 1.85, 7.54], [10.59, 7.51, 6.93], [2.36, 5.85, 2.39], [8.88, 2.72, 4.85], [8.19, 9.98, 4.51], [0.23, 1.09, 9.98], [1.29, 7.8, 3.47], [3.81, 1.56, 5.21], [3.94, 5.01, 4.48], [7.23, 3.88, 8.27], [8.78, 2.76, 0.92], [7.62, 4.56, 10.82], [10.66, 11.19, 8.22], [10.24, 10.8, 11.3], [8.26, 4.81, 2.96], [9.41, 0.92, 2.96], [7.16, 7.1, 1.94], [5.1, 7.95, 0.43], [4.85, 11.31, 10.06], [11.12, 6.09, 1.49], [5.74, 10.58, 5.87], [6.81, 2.6, 2.39], [3.44, 7.37, 8.36], [1.34, 3.25, 4.24]], "Ta": [[3.14, 3.22, 4.5], [8.15, 8.33, 9.12], [8.75, 2.75, 2.83], [2.66, 6.67, 4.24], [8.77, 4.69, 9.22], [6.27, 6.55, 0.13], [1.25, 7.27, 1.62], [6.83, 3.0, 0.46], [11.37, 10.51, 9.86], [4.36, 9.15, 2.32], [2.86, 3.15, 8.35], [6.99, 9.17, 5.84], [10.75, 10.4, 1.86], [10.02, 5.54, 2.96], [10.72, 1.74, 8.22], [11.25, 7.36, 8.58], [7.79, 3.02, 6.41], [7.95, 8.59, 2.9], [3.93, 8.54, 7.07]]}}, "density": {"method": "The volume that VASP's r²SCAN+rVV10 gave after the learned potential's quench.", "known_error": "It was 4% from the measured density (root mean square) in 45 oxide glasses and dense films.", "g_per_cm3": 8.06}, "thermal_conductivity": {"method": "Calculated by the harmonic theory of Allen and Feldman, in r²SCAN+rVV10 without spin, by our plane-wave PAW DFT code. That relaxed the cell's atoms again at its volume, to 0.003 eV/Å, and found its force constants by perturbation theory, at 500 eV and Γ. They were interpolated to 4×4×4 wavevectors, with the long-ranged forces of the Born charges. A mode's diffusivity sums its couplings to the others by the heat flux, and we gave that sum's delta function a Gaussian's standard deviation of 0.98 meV, which is four spacings of the lower half of the modes. The modes have Bose–Einstein statistics, and the structure is frozen at every temperature. Anharmonicity, the long free paths of sound waves, any electrons' heat and a film's interfaces are left out.", "known_error": "It usually reads low, and it failed its check on films. For about 55 bulk oxide glasses at room temperature, it gave a median 0.8 of the measured value, and 0.65 to 1.1 for eight in ten. About a quarter of those were measured as diffusivities, which we multiplied by our own heat capacities. For 19 oxide and nitride films the median was 0.8 too, but that range was 0.5 to 1.6, and it predicted the changes between one laboratory's films no better than assuming none. In–Zn and In–Ga–Zn oxides read 0.45 to 0.75, and no oxide of Hf or Zr could be checked. Other temperatures are nearly unchecked, and the cold values can be much lower still, as Si₃N₄'s was at 100 K.", "cautions": ["Some of these results are doubtful; see the notes after them."], "at_300_k_w_per_m_k": 0.584, "along_x_y_and_z_at_300_k_w_per_m_k": [0.57, 0.574, 0.607], "by_temperature_w_per_m_k": {"100 K": 0.316, "150 K": 0.415, "200 K": 0.49, "250 K": 0.544, "300 K": 0.584, "400 K": 0.634, "500 K": 0.663, "600 K": 0.68}, "notes_on_the_results": {"cautions": ["In this cell, some interpolated modes away from Γ are imaginary, and are left out."]}}, "dielectric_response": {"method": "Perturbation theory in r²SCAN+rVV10 by our DFT code, on a shifted 2×2×2 mesh, with the ions' part from the harmonic modes at Γ. One soft mode can dominate that part in a cell.", "known_error": "These weren't themselves checked against measurements. In 356 oxide cells both constants were a median 2% above those of a method in VASP, whose static constant erred by about 25% against measured oxides. That one was 1.6 to 1.8 times too high for five of nine films with much La or Zr, and only 0.4 to 0.6 of the four highest measured constants, those of Nb₂O₅, SrTa₂O₆, LaLuO₃ and a bismuth borate.", "electronic_dielectric_constant": 4.6, "static_dielectric_constant": 27.5, "mean_born_charges_e": {"Bi": 4.41, "O": -2.53, "Ta": 5.91}}, "run_times": ["r²SCAN+rVV10 relaxation, perturbation theory with a field and Allen–Feldman sums in our DFT code (99 atoms): 892 s on 16 vCPUs (Intel Xeon)."]}